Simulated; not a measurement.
{"formula": "Sc4Ru3Sn", "space_group": "R-3m", "property": "optical response and colour of a metal", "method": {"name": "r²SCAN", "program": "dft", "known_error": "In our tests on 21 metals, its reflectance near 633 nm missed the measured one by 4 percentage points in the median, but by 19 to 28 in copper, TiN and AuAl₂, and in an earlier test by 38 in VN."}, "notes": ["The spectrum is that of independent particles, without local fields or spin–orbit coupling. The free electrons' damping isn't calculated, but taken as 0.1 eV. The transitions between bands are smeared by 0.1 eV, and their lifetimes, which would smooth peaks and dips, are left out.", "A reflectance is a flat surface's at normal incidence, and the colour is that of its mirror reflection in daylight. They and ε are means over polarisations. The film is free-standing and has that mean ε, and the sunlight is AM1.5G. The sphere is far smaller than the wavelength, and a value for a range is a mean over photon energy. The dip is the lowest clear local minimum from 390 to 750 nm, and its place is only rough.", "The lowest plasmon is taken as the first energy at which ε₁ rises through zero with an ε₂ under 2, or under 5 if that zero is sharp. The strongest peak of energy loss can lie far higher. Over 8 eV ε₁ often grazes zero, so the plasmon can be many eV wide, and another zero could have counted. Its energy hasn't been tested against measurement."], "structure": {"cell": {"a": 4.617, "c": 22.905}, "sites": [["Sc", "6c", 0, 0, 0.1161], ["Sc", "6c", 0, 0, 0.3694], ["Ru", "3a", 0, 0, 0], ["Ru", "6c", 0, 0, 0.2489], ["Sn", "3b", 0, 0, 0.5]], "relaxed_in": "r²SCAN", "starting_structure": "a calculated one from the Alexandria database"}, "values": {"unscreened_plasma_energy_of_free_electrons_eV": 3.79, "least_unscreened_plasma_energy_over_polarisations_eV": 3.58, "polarisation_of_plasmon_and_onset": "none, as they are those of the mean ε", "lowest_plasmon_eV": 13.45, "interband_onset_eV": null, "reflectance_percent": {"450 nm": 42, "550 nm": 42, "633 nm": 49, "650 nm": 51}, "permittivity_at_633_nm": {"ε1": -0.63, "ε2": 14}, "dip_in_reflectance": {"wavelength_nm": 440, "reflectance_percent": 40}, "interband_ε2": {"0.5 eV": 55, "0.75 eV": 43, "1 eV": 43, "1.25 eV": 28, "1.5 eV": 23, "2 eV": 13, "3 eV": 13, "5 eV": 11}, "plasmonic_quality_−ε1/ε2_at_633_nm": 0.05, "colour_CIELAB": {"L*": 72, "a*": 2, "b*": 1, "C*": 2}, "sunlight_absorbed_by_an_opaque_piece_percent": 45, "daylight_through_a_10_nm_film_percent": 32, "width_of_hyperbolic_range_eV": 0.0, "absorption_of_a_small_sphere_in_water_um2_per_um3": {"400 to 700 nm": 14, "700 to 1350 nm": 5.6}, "mean_interband_ε2_from_800_to_2500_nm": 37}, "ground_state": {"method": "r²SCAN", "program": "dft", "energy_above_hull_meV_per_atom": 7, "magnetic_order": "none"}, "notes_on_the_results": {"notes": ["The free electrons' plasma energy is 3.79 eV (3.9 across c and 3.6 along c). The mean ε₁ first rises through zero at 0.89 eV, but with an ε₂ of 40 that is too damped to count as a plasmon. The lowest zero that is sharp, or has little loss, is the plasmon at 13.45 eV.", "Up to 8 eV, the mean ε₂ of the transitions between bands has a local peak of 20 at 3.6 eV. It is already over 1 at 0.3 eV, the lowest energy that is looked at, so no onset is given. A clear window, in which it stays under 1 just above the plasmon, is looked for only where the plasmon lies under 5 eV.", "At 633 nm, by axis, ε is −1.4 + 14i across c and 0.87 + 14i along c. Depending on the polarisation, it reflects 49% across c and 47% along c, a contrast of 3 points by the unrounded values.", "Between 0.5 and 5 eV, a small sphere of it in water absorbs with its most prominent peak at 2.75 eV, where its cross-section for each volume is 17 μm² per μm³ and ε is 3.7 + 12i for the polarisation that absorbs most. By 5 eV that cross-section has risen further, to 49. The sphere's plasmon needs ε₁ near −3.5 and a small ε₂.", "From 1.43 eV to 1.62 eV, ε₁ is negative for one polarisation and positive for another, and that is the widest of several such stretches. But to count as hyperbolic it has to be larger in size than ε₂ in both, and no such range is 0.05 eV wide. Within that stretch it comes nearest at 1.48 eV, where ε is −5.2 + 24i across c and 0.62 + 23i along c."]}, "run_times": {"this_property": ["r²SCAN single point with independent-particle optics (8 atoms, 500 k-points, 77 empty bands): 31 min on 4 vCPUs (AMD EPYC)."]}}